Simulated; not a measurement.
{"formula": "SrIr4Ga2Ge4", "space_group": "I-42m", "property": "Bader charges", "method": {"name": "r²SCAN, with Bader's analysis of the density", "program": "our DFT code", "known_error": "In our tests on over 100 crystals, our DFT code's and VASP's mean charges of an element differed by 0.01 e in the median, and by about 0.3 e at most, in perchlorates, where our DFT code's match a calculation with all the electrons."}, "notes": ["A Bader charge is not an oxidation state: in a salt it's usually smaller, and in an alloy it also counts how the atoms share the space.", "Our own script averages the atoms' charges, and gives any maximum of the density on a bond between two like atoms of a non-metal or metalloid to those atoms.", "The values leave out spin–orbit coupling.", "The remaining notes are on the crystal's structure and ground state.", "In an intermetallic compound, boride, carbide or silicide of a transition metal, the gap in r²SCAN can be too wide as well as too narrow.", "With spin–orbit coupling a gap in r²SCAN is usually too narrow, so it needn't be nearer the real one than the gap without."], "structure": {"cell": {"a": 6.685, "c": 8.933}, "sites": [["Sr", "2a", 0, 0, 0], ["Ir", "8i", 0.1668, 0.1668, 0.4066], ["Ga", "4c", 0, 0.5, 0], ["Ge", "8i", 0.1823, 0.1823, 0.6947]], "relaxed_in": "r²SCAN", "starting_structure": "a calculated one, made by putting other elements into a structure from the Materials Project or the Crystallography Open Database and relaxing it with the learned potential PET-OMat"}, "values": {"mean_charges_e": {"Sr": 1.4, "Ir": -1.01, "Ga": 0.56, "Ge": 0.38}, "mean_basin_volumes_Å3": {"Sr": 17.2, "Ir": 21.3, "Ga": 15.4, "Ge": 16.6}}, "ground_state": {"method": "r²SCAN", "program": "our DFT code", "energy_above_hull_meV_per_atom": 0, "magnetic_order": "none"}, "run_times": {"this_property": ["Our DFT code, r²SCAN single point with Bader charges (11 atoms, 192 k-points): 35 s on 4 vCPUs (AMD EPYC)."]}}